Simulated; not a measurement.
{"material": "amorphous Mg₀.₇Hf₀.₃O₁.₃ on monolayer WS₂", "family": "amorphous insulators on monolayer channels", "design": {"channel": "WS2", "host": "Mg", "guest": "Hf", "share": 0.3, "nitrogen": 0}, "what": "one periodic stack of amorphous Mg₀.₇Hf₀.₃O₁.₃ and monolayer WS₂, with two interfaces", "formula": "Hf17Mg39W12H8O77S24", "method": "A stack is periodic, with one perfect trigonal prismatic sheet of 12 formula units between the two faces of a film of the insulator. The film was melted and quenched alone by the learned potential PET-MAD, with every mass set to 25 u, and four hydrogens on each face, which extra anions balance (two H₂O in an oxide). Restraints kept it within 21 Å, the anions apart, and each hydrogen on an anion near its face. That potential, with D3's dispersion, laid the sheet on the film and set the stack's height. Then r²SCAN+rVV10 relaxed its atoms for up to about eight steps at Γ, and r²SCAN at one other k-point lined up the sheet and the film's middle by the potentials at their atoms. The insulator's edges are medians over 6 cells of the glass alone, which PET-MAD quenched and r²SCAN relaxed. They are from PBE0 with 1/ε∞ of exact exchange, in one snapshot of PET-MAD's zero-point and 300 K vibrations. The sheet is cut from the 2H crystal, as r²SCAN+rVV10 relaxes that. Its edges are the free sheet's in HSE06, each moved as spin–orbit coupling moves r²SCAN's. The code is our DFT code, but for the crystal, the spin–orbit shifts and the glass's ε∞, which are VASP's.", "check_against_measurements": {"summary": "This method failed its check, against 20 barriers for holes by photoemission on MoS₂ and WS₂ of one or more layers. A change of insulator was 1.31 eV off (root mean square), where 0.5 was allowed and predicting no change gives 1.28. The values were 1.0 eV off, and the worst, one each of TiO₂ and ZnO, 2.5 eV. Three changes of channel on silica were 0.95 eV off, against 0.57. Six conduction edges by internal photoemission were from 0.4 eV too low to 1.4 eV too high. These figures are from before hydrogen was tethered to the anions in the melt. The channel's gap, which the barrier for electrons subtracts, is unchecked, as are the density, the permittivity and the bonds.", "properties": {}}, "caveats": ["The barriers rest on the dipoles of the film's faces, which the potential and the assumed amount of hydrogen set, and the standard errors leave that out. The potential feels no long-range field, and nothing keeps a film unpolarised. So a stack's barriers are for the film's middle, between faces whose own can differ by 2 eV. An insulator that is grown on a sheet may meet it quite differently, and its screening of the sheet's gap isn't included.", "A stack has a gap if r²SCAN gives it over 0.3 eV at its one k-point. The others are averaged in, and the mean is unsound if they are the majority.", "By our own rule, a cell is partly crystallised if its cations' strongest Bragg peak is over half a perfect crystal's. Glassy ones have 0.15 to 0.4 of it, and some lie between.", "The hybrid's gaps of these glasses can miss those of real films by about 2 eV either way. Silica's is 9.9 eV against a measured 8.9 (Afanas'ev and Stesmans, 2000).", "The quick quench leaves defects in some films, such as molecules of water, or silicon with under four anions."], "this_stack": {"electron_barrier_ev": 2.736, "hole_barrier_ev": 1.166, "r2scan_gap_at_one_k_point_ev": 1.758}, "mean_of_all_stacks": {"electron_barrier_ev": 2.588, "hole_barrier_ev": 1.318, "percent_with_a_gap": 100.0}, "partly_crystallised": false, "strongest_bragg_peak_of_the_cations": 0.224, "closest_pair_across_without_hydrogen": {"atoms": "S–O", "angstrom": 2.95}, "hydrogens_on_no_anion": 0, "oxygens_with_two_or_more_hydrogens": 0, "quench_ps": 15.0, "structure_from_learned_potential": {"lattice_angstrom": [[10.97, 0.0, 0.0], [-5.485, 9.5, 0.0], [0.0, 0.0, 23.63]], "sites_fractional": [["W", 0.1693, 0.6875, 0.066], ["S", 0.836, 0.3514, 0.0001], ["S", 0.8365, 0.3539, 0.1326], ["W", 0.3371, 0.0204, 0.0662], ["S", 0.0043, 0.6884, 0.0003], ["S", 0.0032, 0.6871, 0.1323], ["W", 0.1695, 0.1866, 0.0657], ["S", 0.8361, 0.8539, 0.0002], ["S", 0.8358, 0.8526, 0.1325], ["W", 0.3372, 0.5202, 0.0649], ["S", 0.0022, 0.1851, 0.9999], ["S", 0.004, 0.1862, 0.133], ["W", 0.5036, 0.8528, 0.0663], ["S", 0.1684, 0.5191, 0.9996], ["S", 0.1691, 0.5201, 0.1297], ["W", 0.5034, 0.3523, 0.0652], ["S", 0.1695, 0.0196, 0.9998], ["S", 0.1703, 0.0203, 0.1318], ["W", 0.6692, 0.6877, 0.0654], ["S", 0.3368, 0.3529, 0.9992], ["S", 0.3387, 0.3548, 0.1311], ["W", 0.8361, 0.0198, 0.0666], ["S", 0.503, 0.687, 0.9991], ["S", 0.5017, 0.6849, 0.132], ["W", 0.6695, 0.1861, 0.0664], ["S", 0.3368, 0.8527, 0.0008], ["S", 0.3365, 0.8533, 0.1321], ["W", 0.8386, 0.5199, 0.0655], ["S", 0.5036, 0.1858, 0.9996], ["S", 0.5026, 0.1869, 0.1323], ["W", 0.0026, 0.8533, 0.0661], ["S", 0.6706, 0.52, 0.9996], ["S", 0.6722, 0.5215, 0.1293], ["W", 0.0014, 0.3507, 0.066], ["S", 0.6696, 0.0199, 1.0], ["S", 0.669, 0.0195, 0.1327], ["O", 0.5857, 0.1826, 0.3059], ["O", 0.2662, 0.6696, 0.3565], ["O", 0.7699, 0.1199, 0.731], ["O", 0.912, 0.958, 0.2993], ["Mg", 0.6061, 0.9285, 0.7585], ["O", 0.6474, 0.5089, 0.7065], ["O", 0.5217, 0.078, 0.4511], ["O", 0.3889, 0.785, 0.8639], ["O", 0.1319, 0.1828, 0.706], ["Hf", 0.8435, 0.1987, 0.8053], ["O", 0.5896, 0.1054, 0.5764], ["Hf", 0.2801, 0.3127, 0.545], ["Hf", 0.3056, 0.9896, 0.4417], ["O", 0.8089, 0.7565, 0.3814], ["O", 0.5597, 0.1979, 0.6962], ["O", 0.8533, 0.5294, 0.8954], ["O", 0.5885, 0.8212, 0.5125], ["Mg", 0.7727, 0.2983, 0.558], ["Mg", 0.8602, 0.9316, 0.623], ["Mg", 0.9287, 0.1168, 0.541], ["Mg", 0.2564, 0.85, 0.8103], ["O", 0.6564, 0.3579, 0.5146], ["Mg", 0.3471, 0.8406, 0.6884], ["Mg", 0.1847, 0.707, 0.5434], ["O", 0.2382, 0.1924, 0.2582], ["O", 0.0462, 0.7848, 0.3442], ["O", 0.2387, 0.0761, 0.3731], ["Mg", 0.5751, 0.0179, 0.3752], ["Mg", 0.1639, 0.0198, 0.8677], ["Mg", 0.8232, 0.7013, 0.6949], ["O", 0.8341, 0.3936, 0.7777], ["Mg", 0.097, 0.794, 0.6497], ["Hf", 0.0458, 0.5314, 0.7563], ["O", 0.0776, 0.182, 0.3665], ["Hf", 0.712, 0.8024, 0.4511], ["O", 0.2541, 0.4684, 0.2425], ["Mg", 0.4473, 0.6602, 0.3655], ["Mg", 0.4193, 0.6333, 0.4972], ["O", 0.2864, 0.0466, 0.5221], ["Hf", 0.8917, 0.6923, 0.8374], ["Hf", 0.4143, 0.4464, 0.2765], ["O", 0.3238, 0.9853, 0.8828], ["O", 0.8418, 0.4774, 0.3108], ["O", 0.0582, 0.683, 0.8154], ["O", 0.2523, 0.6888, 0.749], ["O", 0.6733, 0.5327, 0.8282], ["O", 0.969, 0.6017, 0.447], ["Mg", 0.0263, 0.2477, 0.6576], ["O", 0.0675, 0.432, 0.6881], ["Mg", 0.868, 0.5804, 0.5185], ["O", 0.5506, 0.641, 0.296], ["O", 0.7957, 0.3286, 0.6406], ["Mg", 0.6084, 0.0111, 0.5108], ["Mg", 0.687, 0.2741, 0.443], ["Hf", 0.0109, 0.9652, 0.3736], ["O", 0.0437, 0.4195, 0.3943], ["Hf", 0.8695, 0.6113, 0.3833], ["Hf", 0.5285, 0.5194, 0.7729], ["Hf", 0.1916, 0.2799, 0.7868], ["Hf", 0.2059, 0.7869, 0.3066], ["O", 0.3641, 0.3075, 0.4687], ["O", 0.9586, 0.867, 0.8796], ["O", 0.7102, 0.7437, 0.6377], ["O", 0.4069, 0.526, 0.6839], ["O", 0.9561, 0.4797, 0.5526], ["O", 0.5587, 0.7225, 0.7649], ["O", 0.9932, 0.8982, 0.666], ["Hf", 0.9461, 0.2137, 0.4211], ["O", 0.2736, 0.9488, 0.2538], ["Mg", 0.4757, 0.1892, 0.5528], ["O", 0.7074, 0.9857, 0.8321], ["O", 0.3937, 0.3058, 0.7534], ["Mg", 0.7194, 0.8158, 0.3186], ["O", 0.3464, 0.4775, 0.8132], ["Mg", 0.4591, 0.3805, 0.6697], ["O", 0.0826, 0.2571, 0.4892], ["O", 0.0947, 0.6, 0.2695], ["Hf", 0.1323, 0.4655, 0.3154], ["Mg", 0.1566, 0.6178, 0.4307], ["Mg", 0.0337, 0.9803, 0.7443], ["O", 0.8126, 0.1872, 0.4969], ["O", 0.7383, 0.6509, 0.496], ["O", 0.6936, 0.2013, 0.8573], ["O", 0.6841, 0.4359, 0.4003], ["O", 0.767, 0.1911, 0.3845], ["O", 0.1956, 0.9988, 0.7872], ["Mg", 0.6312, 0.3805, 0.3199], ["O", 0.8598, 0.7973, 0.7726], ["O", 0.2717, 0.9667, 0.6736], ["O", 0.2287, 0.5768, 0.4992], ["Mg", 0.7174, 0.3812, 0.8464], ["O", 0.8659, 0.9118, 0.5355], ["Mg", 0.7292, 0.3864, 0.7075], ["Mg", 0.981, 0.5014, 0.6336], ["O", 0.161, 0.3745, 0.5936], ["O", 0.5231, 0.6168, 0.4331], ["O", 0.9856, 0.1067, 0.8034], ["Mg", 0.0766, 0.4125, 0.5277], ["O", 0.8762, 0.9989, 0.4263], ["Mg", 0.5524, 0.7204, 0.6802], ["O", 0.3727, 0.9514, 0.356], ["O", 0.0594, 0.3708, 0.7994], ["Hf", 0.3742, 0.1108, 0.3056], ["O", 0.9703, 0.2871, 0.2822], ["O", 0.1055, 0.1089, 0.5772], ["Mg", 0.7942, 0.2631, 0.3074], ["O", 0.2172, 0.6924, 0.6258], ["O", 0.4481, 0.9655, 0.7766], ["O", 0.8514, 0.1062, 0.6187], ["O", 0.0735, 0.9162, 0.4492], ["Mg", 0.5672, 0.4657, 0.4686], ["O", 0.6124, 0.8589, 0.3772], ["O", 0.4534, 0.5152, 0.5497], ["O", 0.9549, 0.6139, 0.6931], ["O", 0.5706, 0.4114, 0.2445], ["O", 0.2549, 0.8069, 0.4678], ["Mg", 0.2844, 0.2851, 0.3922], ["O", 0.3769, 0.2567, 0.6054], ["O", 0.034, 0.7577, 0.5653], ["Mg", 0.3832, 0.0966, 0.7425], ["Mg", 0.8437, 0.9269, 0.834], ["Hf", 0.0641, 0.9348, 0.5308], ["O", 0.2192, 0.2192, 0.8673], ["O", 0.5455, 0.8964, 0.6751], ["Mg", 0.5318, 0.0058, 0.8559], ["Mg", 0.2508, 0.5326, 0.649], ["O", 0.4351, 0.3178, 0.3341], ["Mg", 0.2003, 0.092, 0.6473], ["Mg", 0.6455, 0.6821, 0.5629], ["O", 0.301, 0.4496, 0.3455], ["Mg", 0.0366, 0.1535, 0.2796], ["Hf", 0.6634, 0.1153, 0.6568], ["Mg", 0.3739, 0.6628, 0.8017], ["H", 0.2275, 0.4894, 0.2061], ["H", 0.9235, 0.5272, 0.2844], ["H", 0.6264, 0.4574, 0.2113], ["H", 0.2287, 0.1554, 0.2202], ["H", 0.3626, 0.743, 0.9008], ["H", 0.2938, 0.2931, 0.8887], ["H", 0.3167, 0.9408, 0.9188], ["H", 0.934, 0.5287, 0.9105]]}, "structure_after_r2scan": {"lattice_angstrom": [[10.97, 0.0, 0.0], [-5.485, 9.5, 0.0], [0.0, 0.0, 23.63]], "sites_fractional": [["W", 0.2644, 0.7781, 0.066], ["S", 0.9328, 0.4423, 0.0011], ["S", 0.9303, 0.4422, 0.1336], ["W", 0.4324, 0.1101, 0.0656], ["S", 0.0957, 0.7749, 0.9997], ["S", 0.0975, 0.7763, 0.1328], ["W", 0.2634, 0.2761, 0.066], ["S", 0.9301, 0.9437, 0.0005], ["S", 0.9321, 0.9436, 0.1336], ["W", 0.4321, 0.6106, 0.0662], ["S", 0.0966, 0.2762, 1.0], ["S", 0.0972, 0.2745, 0.1331], ["W", 0.5983, 0.9429, 0.0666], ["S", 0.2638, 0.6093, 0.0003], ["S", 0.2656, 0.6131, 0.1317], ["W", 0.5977, 0.4427, 0.0664], ["S", 0.2639, 0.1095, 0.9997], ["S", 0.2648, 0.1088, 0.1313], ["W", 0.7644, 0.7772, 0.0672], ["S", 0.4312, 0.4432, 0.9998], ["S", 0.4302, 0.4427, 0.1324], ["W", 0.931, 0.1097, 0.0669], ["S", 0.5989, 0.7767, 0.9999], ["S", 0.5974, 0.7766, 0.1334], ["W", 0.7644, 0.2761, 0.0663], ["S", 0.4337, 0.9441, 0.9997], ["S", 0.4315, 0.944, 0.1326], ["W", 0.9309, 0.609, 0.0666], ["S", 0.5989, 0.2776, 0.9993], ["S", 0.5977, 0.2754, 0.1325], ["W", 0.0966, 0.942, 0.0661], ["S", 0.7642, 0.6111, 0.0008], ["S", 0.7645, 0.6093, 0.1331], ["W", 0.0975, 0.442, 0.0673], ["S", 0.765, 0.1096, 0.0], ["S", 0.764, 0.1097, 0.1333], ["O", 0.5682, 0.1656, 0.3019], ["O", 0.2446, 0.6469, 0.3552], ["O", 0.7437, 0.0982, 0.7317], ["O", 0.8938, 0.9323, 0.2992], ["Mg", 0.5759, 0.9062, 0.7593], ["O", 0.6229, 0.4837, 0.7077], ["O", 0.503, 0.0561, 0.4511], ["O", 0.3696, 0.7632, 0.8674], ["O", 0.0992, 0.1581, 0.7055], ["Hf", 0.8148, 0.1748, 0.8071], ["O", 0.5666, 0.0892, 0.5761], ["Hf", 0.2495, 0.2948, 0.5445], ["Hf", 0.2852, 0.9614, 0.4411], ["O", 0.788, 0.7309, 0.3836], ["O", 0.534, 0.1799, 0.6934], ["O", 0.8258, 0.5028, 0.8967], ["O", 0.5638, 0.8016, 0.5126], ["Mg", 0.7482, 0.2814, 0.5601], ["Mg", 0.8302, 0.8993, 0.6198], ["Mg", 0.9139, 0.1007, 0.5437], ["Mg", 0.2243, 0.827, 0.8078], ["O", 0.6342, 0.3384, 0.5138], ["Mg", 0.313, 0.8076, 0.6858], ["Mg", 0.148, 0.6712, 0.5422], ["O", 0.2235, 0.1776, 0.2582], ["O", 0.0284, 0.7607, 0.3427], ["O", 0.2221, 0.0558, 0.3737], ["Mg", 0.5555, 0.9929, 0.3772], ["Mg", 0.1271, 0.993, 0.8638], ["Mg", 0.7954, 0.6754, 0.6952], ["O", 0.8062, 0.368, 0.7791], ["Mg", 0.0667, 0.7688, 0.6486], ["Hf", 0.0198, 0.5073, 0.7579], ["O", 0.0603, 0.1589, 0.3655], ["Hf", 0.6923, 0.7822, 0.4542], ["O", 0.2385, 0.4478, 0.2389], ["Mg", 0.4266, 0.6396, 0.3668], ["Mg", 0.3885, 0.6157, 0.4963], ["O", 0.2652, 0.0231, 0.5193], ["Hf", 0.8587, 0.6652, 0.8379], ["Hf", 0.3995, 0.4308, 0.2767], ["O", 0.2768, 0.9469, 0.8839], ["O", 0.8275, 0.4551, 0.31], ["O", 0.0264, 0.6581, 0.8167], ["O", 0.225, 0.6707, 0.7525], ["O", 0.6411, 0.5071, 0.8297], ["O", 0.9451, 0.5782, 0.4473], ["Mg", 0.9806, 0.219, 0.6617], ["O", 0.0521, 0.4117, 0.6914], ["Mg", 0.8409, 0.5603, 0.519], ["O", 0.5285, 0.6269, 0.2956], ["O", 0.7831, 0.3007, 0.6427], ["Mg", 0.5893, 0.9933, 0.5124], ["Mg", 0.6721, 0.2539, 0.4436], ["Hf", 0.993, 0.9421, 0.3738], ["O", 0.0208, 0.3951, 0.3907], ["Hf", 0.8528, 0.5899, 0.382], ["Hf", 0.4977, 0.4934, 0.7722], ["Hf", 0.1614, 0.2552, 0.7858], ["Hf", 0.189, 0.7662, 0.3044], ["O", 0.3462, 0.294, 0.4707], ["O", 0.9228, 0.8389, 0.8807], ["O", 0.679, 0.7153, 0.6376], ["O", 0.3822, 0.4977, 0.6856], ["O", 0.9309, 0.4642, 0.5539], ["O", 0.532, 0.6995, 0.7657], ["O", 0.963, 0.8711, 0.6653], ["Hf", 0.9274, 0.1885, 0.4192], ["O", 0.2573, 0.9309, 0.2525], ["Mg", 0.4495, 0.171, 0.5509], ["O", 0.6783, 0.9625, 0.8327], ["O", 0.3644, 0.2783, 0.7537], ["Mg", 0.7004, 0.7952, 0.3213], ["O", 0.3161, 0.4526, 0.8124], ["Mg", 0.4364, 0.3493, 0.671], ["O", 0.0626, 0.2315, 0.4861], ["O", 0.0841, 0.5816, 0.2652], ["Hf", 0.1138, 0.4436, 0.3129], ["Mg", 0.1322, 0.5914, 0.4287], ["Mg", 0.0025, 0.9554, 0.743], ["O", 0.8024, 0.1809, 0.4979], ["O", 0.705, 0.6239, 0.5004], ["O", 0.6656, 0.1775, 0.8608], ["O", 0.6667, 0.4144, 0.399], ["O", 0.7458, 0.1662, 0.3842], ["O", 0.1655, 0.9742, 0.7848], ["Mg", 0.6157, 0.3616, 0.3183], ["O", 0.8313, 0.7711, 0.7725], ["O", 0.244, 0.9407, 0.6721], ["O", 0.1929, 0.5411, 0.4974], ["Mg", 0.6869, 0.3559, 0.8464], ["O", 0.8454, 0.8932, 0.5311], ["Mg", 0.7096, 0.3646, 0.707], ["Mg", 0.9674, 0.479, 0.6345], ["O", 0.1071, 0.3344, 0.5918], ["O", 0.4992, 0.5944, 0.435], ["O", 0.9582, 0.0802, 0.8045], ["Mg", 0.0323, 0.379, 0.5233], ["O", 0.856, 0.9756, 0.4242], ["Mg", 0.5236, 0.6957, 0.6812], ["O", 0.3557, 0.9295, 0.3545], ["O", 0.0291, 0.3448, 0.8018], ["Hf", 0.357, 0.09, 0.3059], ["O", 0.952, 0.2632, 0.2801], ["O", 0.083, 0.0842, 0.5756], ["Mg", 0.7764, 0.2402, 0.3075], ["O", 0.1869, 0.6593, 0.625], ["O", 0.4225, 0.9482, 0.7794], ["O", 0.816, 0.0702, 0.6186], ["O", 0.052, 0.886, 0.4473], ["Mg", 0.5494, 0.4434, 0.4635], ["O", 0.5928, 0.8362, 0.3797], ["O", 0.402, 0.5009, 0.5575], ["O", 0.9283, 0.5864, 0.6934], ["O", 0.5715, 0.4184, 0.2445], ["O", 0.2363, 0.7792, 0.4672], ["Mg", 0.2666, 0.2645, 0.3925], ["O", 0.3502, 0.2379, 0.6037], ["O", 0.0103, 0.739, 0.5642], ["Mg", 0.3577, 0.0739, 0.7415], ["Mg", 0.8104, 0.8987, 0.8323], ["Hf", 0.044, 0.9142, 0.5285], ["O", 0.1927, 0.1946, 0.8668], ["O", 0.5146, 0.8715, 0.676], ["Mg", 0.5027, 0.9813, 0.8575], ["Mg", 0.2273, 0.4956, 0.6439], ["O", 0.4197, 0.299, 0.3325], ["Mg", 0.1713, 0.069, 0.647], ["Mg", 0.6012, 0.6447, 0.5653], ["O", 0.2811, 0.4274, 0.3444], ["Mg", 0.019, 0.1296, 0.2805], ["Hf", 0.635, 0.089, 0.6567], ["Mg", 0.3476, 0.6408, 0.8036], ["H", 0.2403, 0.5133, 0.2111], ["H", 0.9048, 0.5048, 0.2822], ["H", 0.6418, 0.4881, 0.2201], ["H", 0.2169, 0.1425, 0.22], ["H", 0.346, 0.7168, 0.9036], ["H", 0.2789, 0.2669, 0.8832], ["H", 0.2571, 0.8856, 0.9159], ["H", 0.9106, 0.5, 0.9037]]}, "definitions": "The barrier for holes is the channel's valence edge less the insulator's, and that for electrons is the insulator's conduction edge less the channel's. By our own rule, the glass's valence edge passes over one filled level for every 20 anions, which in oxides usually puts it 0.2 to 0.7 eV under the highest, and with nitrogen can put it further. Its conduction edge passes over up to as many empty levels that are spread over fewer than ten atoms.", "run_times": ["r²SCAN and HSE06 on the channel in our DFT code, 2 runs (3 to 12 atoms): 22 to 28 s each on 16 vCPUs (AMD EPYC, Intel Xeon).", "melt, quench and vibrations of the glass with PET-MAD, 6 runs (115 atoms): 2,476 to 5,601 s each on 4 vCPUs (AMD EPYC).", "r²SCAN relaxation of the glass in our DFT code, 6 runs (115 atoms): 113 to 581 s each on 16 vCPUs (AMD EPYC, Intel Xeon).", "levels of the glass in our DFT code, once with HSE06 and twice with dielectric-dependent PBE0, 6 runs (115 atoms): 352 to 670 s each on 16 vCPUs (AMD EPYC, Intel Xeon).", "melt and quench of the film with PET-MAD, 16 runs (141 atoms): 2,370 to 2,700 s each on 4 vCPUs (AMD EPYC).", "relaxation of the sheet on the film with PET-MAD and D3, 16 runs (177 atoms): 477 to 722 s each on 4 vCPUs (AMD EPYC, Intel Xeon).", "r²SCAN+rVV10 relaxation of the stack in our DFT code, 16 runs (177 atoms): 84 to 195 s each on 16 vCPUs (AMD EPYC, Intel Xeon)."]}